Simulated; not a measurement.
{"subject": "A step of wet etching: the Ga–O bond of GaF₂(H₂O)–OGa(OH)₂(H₂O), attacked in water by H₃O⁺ (hydrolysis), with 3 further water molecules", "context": "The cluster is a free molecule that stands for one site of Ga₂O₃, with no lattice to hold it. A metal starts with at most four neighbours here, fewer than it has in many solids, and so may react far more easily than its film. Its levels include its uptake of water, which is taken to be fast, so they aren't like for like with a nonmetal's. It can take up only the case's own few waters, which it shares with any second metal, so it may still have too few. The etchant is met in acid baths. Clusters and etchants are crossed systematically, so this needn't be a workable etch, and one step's rate isn't a film's etch rate.", "cluster_smiles": "[OH][Ga]([OH])(<-[OH2])[O:2][Ga:1](<-[OH2])([F])[F]", "etchant_smiles": "[OH3+:3]", "numbered_atoms": "1 is the centre, 2 leaves it, and 3 or an atom like it attacks. Protons on N, O, S and halogens are free to move, so the names are of the starting forms.", "total_charge": 1, "method": {"search": "A learned potential (OrbMol-v2), with a correction for the solvent that we fitted to DFT, searched at random for the complexes, intermediates and saddles, with protons passing directly or by way of the other molecules. It kept only paths on which the named etchant breaks the named bond, though a water may bind the centre too, and which leave the cluster's other bonds whole. So an attack by another of the molecules, on another bond or on a capping group may be faster. It also left out structures with a further bridge to a metal, which can be much lower. Most of that search ran on a quicker network that we taught to copy the potential, which then refined the lowest. A second search tried more of the waters on each metal, and other ways of sharing them and their protons, at the minima and saddles of the likelier paths, and a third did so again at those that then seemed to decide the barrier. DFT converged those that seemed clearly lower, and ωB97M-V chose among them. B3LYP-D4 binds each of a metal's ligands about 10 kJ/mol more weakly than ωB97M-V. That, and its liking for H₃O⁺, were then allowed for in choosing those forms, the paths and the side wells. All structures are closed shells, so no path by way of radicals, or of the solid's own electrons and holes, was searched.", "structures_and_vibrations": "B3LYP-D4 in PySCF, in a C-PCM continuum of water with SMD's radii (but at least 2 Å for metals), then converged the lowest candidates, followed each saddle downhill to both its ends by relaxations in short steps, and gave the vibrations, by differences of its forces. Its basis is def2-SVP on H to F, and def2-TZVP on heavier atoms without the main groups' f functions, with diffuse functions on N, chalcogens and halogens. Every structure, vibration and energy here is from DFT or beyond. ", "energies": "Final energies are single points by PySCF, in the def2-TZVPD basis with density fitting, in SMD's continuum of water at 25 °C, with SMD18's radii for Br and I and at least 2 Å for each metal. Elements past Kr have def2's scalar-relativistic core potentials, and there is no other relativity, no spin–orbit coupling and no counterpoise correction. The second continuum is C-PCM, with 1.2 times the van der Waals radii (1.32 Å for H, and at least 2.4 Å for metals) and no surface tensions. The values in a vacuum are on the same structures. There most ions with two or more negative charges don't bind their last electrons, which only the basis holds in. CCSD(T) is a composite estimate of its basis limit in a vacuum, with ωB97M-V's solvation energy added: Hartree–Fock in quadruple zeta, MP2's correlation extrapolated from triple and quadruple zeta (both by PySCF), and Psi4's DLPNO-CCSD(T) less its local MP2 in triple zeta, with its normal cut-offs, but for a tight one on pairs and looser ones on triples. The bases are jun-cc-pV(n+d)Z for H, B to F and Al to Cl, cc-pwCVnZ for the d block, and aug-cc-pwCVnZ less its highest diffuse shell for the heavier p block, with core potentials from Cu on. The d block's outer cores and the heavier p block's d shells are correlated, and other cores are frozen. On 14 small reactions of ours, the local approximation was 0.014 eV (0.6% of their mean size) from canonical CCSD(T) on average, and at most 0.04 eV (3%), and bound every complex a little too weakly.", "charges_and_bond_orders": "Charges, Wiberg's bond orders (both in intrinsic atomic orbitals) and frontier levels are ωB97M-V's in SMD. Atoms are numbered by their lines in that point's own structure, and angles are in degrees.", "free_energies": "A free energy adds to each method's energy the zero-point and thermal terms of a rigid rotor and harmonic oscillator, with Grimme's free-rotor entropy for soft modes, at 1 mol/L. Each state is the lowest arrangement that was found for it, with no symmetry number or entropy of conformers, so values are for one bond. Changes of conformer and of hydrogen bonds, the moves of protons away from an intermediate's centre or within the reactants' and products' complexes, and a metal's uptake of water are all taken to be fast.", "barriers_and_rates": "The barrier is the largest rise in free energy along the path, from the separate reactants, their complex, or any intermediate that is reached before that rise's top. B3LYP-D4, with estimated thermal terms, judges which minima off the path are so reached. But where such a minimum seemed deep enough to raise the barrier, and its way in lay within about 30 kJ/mol of that top, ωB97M-V at 25 °C settles it for all methods. Every method's barrier is along the path that is lowest by ωB97M-V, which needn't be its own lowest. Rates are Eyring's, with no tunnelling or recrossing. The continuum is that of pure water at 25 °C at every temperature, which is a rough stand-in for a hot or concentrated bath, and its own entropy is counted in the energy. Bringing molecules together costs a gas's entropy here, so a barrier from the separate reactants probably grows too fast with temperature, by roughly 15 kJ/mol in 100 K, and these rates give no reliable activation energy."}, "known_errors": "These calculations missed their check against measurements, in every method. On 31 measured rates of molecules in water, ωB97M-V's barriers are 13 kJ/mol (17%) off on average, which is over a hundredfold in rate. It orders 49 of 53 clearly different pairs of molecules' rates rightly, but its differences are about as far off as the measured ones are large. Against 19 etch rates of Si, Ge and their compounds, each taken as one site's barrier, it's 27 kJ/mol (30%) off, and orders only 16 of 21 clear pairs rightly, so it doesn't predict selectivities. Its 22 activation energies are 30 kJ/mol (51%) too low on average. No molecule tested an oxidation, fluoride's attack on Si, or any bond of Si or Ge but Si–O, and nothing tested HfO₂, ZrO₂, a low-k film or any III–V compound but AlN. For metals, ωB97M-V's barriers are 15 kJ/mol (29%) too low on average for eight exchanges on dissolved Al and Ga. Against nine etch rates of metals' oxides they are 44 (54%) too low, and order only 8 of 14 clear pairs rightly. Water's own path also runs in such a bath, so a barrier above water's doesn't mean that this etchant slows the step. In our own tests, three new searches in place of the one, with an earlier and less thorough way of following them up, moved 102 barriers by 4 kJ/mol (6%) on average, 13 of them by over 10, and by at most 26. Converging and vibrating the structures again in a triple-zeta basis on every atom moved 21 smaller cases' barriers by 1.2 kJ/mol (1.4%) on average, and by at most 4. The forces leave out the grid's response. Adding it, on a finer grid, moved 34 structures' free energies by 0.3 kJ/mol on average (0.4% of a typical barrier), and by at most 3.", "separate_reactants": {"about": "The zero of every level is the cluster alone at 1 mol/L, and the etchant together with its waters at 1 mol/L, each in the continuum. The cluster's form has OH(Ga) and OH(Ga)(Ga) in place of the named form's O(Ga)(Ga) and OH₂(Ga), since none was found that is clearly lower by ωB97M-V. Its metal has taken up no more water there, so the other levels include any that it then binds.", "cluster": {"centre": "Ga6", "centre's_charge": 1.52, "centre's_neighbours": [{"atoms": "Ga6–O5", "group": "OH(Ga), which leaves", "length_ang": 1.897, "bond_order": 0.49, "charge": -0.82, "hydrogen_bonds_accepted": 0}, {"atoms": "Ga6–O7", "group": "OH", "length_ang": 1.843, "bond_order": 0.63, "charge": -0.86, "hydrogen_bonds_accepted": 1, "angle_from_the_leaving_atom": 102}, {"atoms": "Ga6–F8", "group": "F", "length_ang": 1.805, "bond_order": 0.6, "charge": -0.63, "hydrogen_bonds_accepted": 0, "angle_from_the_leaving_atom": 109}, {"atoms": "Ga6–F9", "group": "F", "length_ang": 1.805, "bond_order": 0.6, "charge": -0.63, "hydrogen_bonds_accepted": 0, "angle_from_the_leaving_atom": 108}], "highest_filled_eV": -11.166, "lowest_empty_eV": 0.209}, "etchant_with_its_waters": {"molecules": "H₃O⁺ + 3 H₂O", "highest_filled_eV": -12.24, "imaginary_modes_counted_as_real_per_cm": ["30i"]}}, "mechanism": "hydrolysis, in which the metal's uptake of water isn't counted as a step of its own", "lowest_path_found": [{"point": "the reactants' complex", "molecules": "Ga₂H₁₁O₇F₂⁺ + 2 H₂O", "free_energy_at_25_C_kJ_per_mol": {"ωB97M-V": -35.5, "PBE0-D3(BJ)": -25.2, "r²SCAN-D4": -42.4, "LC-ωPBE-D3(BJ)": -24.8, "ωB97M-V in C-PCM": -40.3}, "energy_without_thermal_terms_by_ωB97M-V_kJ_per_mol": -118.3, "centre": "Ga6", "centre's_charge": 1.39, "centre's_neighbours": [{"atoms": "Ga6–O5", "group": "OH(Ga), which leaves", "length_ang": 1.986, "bond_order": 0.41, "charge": -0.81, "hydrogen_bonds_accepted": 0}, {"atoms": "Ga6–O7", "group": "OH₂", "length_ang": 2.086, "bond_order": 0.33, "charge": -0.67, "hydrogen_bonds_accepted": 0, "angle_from_the_leaving_atom": 176}, {"atoms": "Ga6–F8", "group": "F", "length_ang": 1.886, "bond_order": 0.47, "charge": -0.62, "hydrogen_bonds_accepted": 1, "angle_from_the_leaving_atom": 95}, {"atoms": "Ga6–F9", "group": "F", "length_ang": 1.858, "bond_order": 0.52, "charge": -0.66, "hydrogen_bonds_accepted": 0, "angle_from_the_leaving_atom": 91}, {"atoms": "Ga6–O10", "group": "OH₂", "length_ang": 2.035, "bond_order": 0.37, "charge": -0.7, "hydrogen_bonds_accepted": 0, "angle_from_the_leaving_atom": 91}, {"atoms": "Ga6–O13", "group": "OH₂", "length_ang": 2.026, "bond_order": 0.37, "charge": -0.7, "hydrogen_bonds_accepted": 0, "angle_from_the_leaving_atom": 93}]}, {"point": "saddle 1", "what": "Between the two ends of its descents, Ga6–O5 breaks.", "unstable_mode_per_cm": "77i", "that_mode_mostly_changes": ["O5–Ga6"], "free_energy_at_25_C_kJ_per_mol": {"ωB97M-V": 12.8, "PBE0-D3(BJ)": 17.4, "r²SCAN-D4": 2.3, "LC-ωPBE-D3(BJ)": 21.8, "ωB97M-V in C-PCM": 17.4}, "energy_without_thermal_terms_by_ωB97M-V_kJ_per_mol": -77.0, "centre": "Ga6", "centre's_charge": 1.44, "centre's_neighbours": [{"atoms": "Ga6–O5", "group": "OH(Ga), which leaves", "length_ang": 3.011, "bond_order": 0.08, "charge": -0.84, "hydrogen_bonds_accepted": 1}, {"atoms": "Ga6–O7", "group": "OH₂", "length_ang": 2.003, "bond_order": 0.41, "charge": -0.69, "hydrogen_bonds_accepted": 0, "angle_from_the_leaving_atom": 88}, {"atoms": "Ga6–F8", "group": "F", "length_ang": 1.819, "bond_order": 0.57, "charge": -0.64, "hydrogen_bonds_accepted": 0, "angle_from_the_leaving_atom": 176}, {"atoms": "Ga6–F9", "group": "F", "length_ang": 1.862, "bond_order": 0.49, "charge": -0.59, "hydrogen_bonds_accepted": 1, "angle_from_the_leaving_atom": 76}, {"atoms": "Ga6–O10", "group": "OH₂", "length_ang": 1.993, "bond_order": 0.42, "charge": -0.7, "hydrogen_bonds_accepted": 0, "angle_from_the_leaving_atom": 82}, {"atoms": "Ga6–O12", "group": "OH₂", "length_ang": 1.951, "bond_order": 0.45, "charge": -0.69, "hydrogen_bonds_accepted": 0, "angle_from_the_leaving_atom": 72}]}, {"point": "the products' complex", "molecules": "GaH₈O₄F₂⁺ + GaH₅O₄ + H₂O", "free_energy_at_25_C_kJ_per_mol": {"ωB97M-V": -25.2, "PBE0-D3(BJ)": -13.3, "r²SCAN-D4": -30.5, "LC-ωPBE-D3(BJ)": -12.8, "ωB97M-V in C-PCM": -33.3}, "energy_without_thermal_terms_by_ωB97M-V_kJ_per_mol": -106.2, "centre": "Ga6", "centre's_charge": 1.39, "centre's_neighbours": [{"atoms": "Ga6–O5", "group": "OH(Ga), which leaves", "length_ang": 3.976, "bond_order": 0, "charge": -0.86, "hydrogen_bonds_accepted": 1}, {"atoms": "Ga6–O7", "group": "OH₂", "length_ang": 2.084, "bond_order": 0.33, "charge": -0.68, "hydrogen_bonds_accepted": 0}, {"atoms": "Ga6–F8", "group": "F", "length_ang": 1.854, "bond_order": 0.52, "charge": -0.67, "hydrogen_bonds_accepted": 0}, {"atoms": "Ga6–F9", "group": "F", "length_ang": 1.89, "bond_order": 0.45, "charge": -0.6, "hydrogen_bonds_accepted": 1}, {"atoms": "Ga6–O10", "group": "OH₂", "length_ang": 1.995, "bond_order": 0.42, "charge": -0.71, "hydrogen_bonds_accepted": 0}, {"atoms": "Ga6–O11", "group": "OH₂", "length_ang": 2.061, "bond_order": 0.36, "charge": -0.69, "hydrogen_bonds_accepted": 0}, {"atoms": "Ga6–O12", "group": "OH₂", "length_ang": 1.994, "bond_order": 0.41, "charge": -0.7, "hydrogen_bonds_accepted": 0}]}], "barrier": {"at_25_C_kJ_per_mol": {"ωB97M-V": 48.2, "PBE0-D3(BJ)": 42.6, "r²SCAN-D4": 44.7, "LC-ωPBE-D3(BJ)": 46.6, "ωB97M-V in C-PCM": 57.6}, "range_over_the_methods_kJ_per_mol": 15.0, "that_range_as_percent_of_ωB97M-V's_barrier": 31, "by_ωB97M-V_it_runs": "from the reactants' complex to saddle 1", "its_parts_by_ωB97M-V_kJ_per_mol": {"energy_in_a_vacuum": 68.8, "the_continuum": -27.5, "zero_point_energy": 1.9, "thermal_enthalpy": -4.7, "minus_T_times_entropy": 9.7}, "the_same_rise_by_the_structures'_B3LYP-D4_kJ_per_mol": 41.9}, "rates": [{"celsius": 25, "barrier_by_ωB97M-V_kJ_per_mol": 48.2, "log10_of_the_rate_per_second_with_1_mol_per_L_of_etchant": {"ωB97M-V": 4.3, "PBE0-D3(BJ)": 5.3, "r²SCAN-D4": 5.0, "LC-ωPBE-D3(BJ)": 4.6, "ωB97M-V in C-PCM": 2.7}}, {"celsius": 80, "barrier_by_ωB97M-V_kJ_per_mol": 49.8, "log10_of_the_rate_per_second_with_1_mol_per_L_of_etchant": {"ωB97M-V": 5.5, "PBE0-D3(BJ)": 6.3, "r²SCAN-D4": 6.0, "LC-ωPBE-D3(BJ)": 5.7, "ωB97M-V in C-PCM": 4.1}}, {"celsius": 160, "barrier_by_ωB97M-V_kJ_per_mol": 52.3, "log10_of_the_rate_per_second_with_1_mol_per_L_of_etchant": {"ωB97M-V": 6.6, "PBE0-D3(BJ)": 6.9, "r²SCAN-D4": 7.1, "LC-ωPBE-D3(BJ)": 6.4, "ωB97M-V in C-PCM": 5.5}}], "net_reaction": {"about": "That bond's reaction with the neutral reagent, between separate molecules in the continuum with no explicit water, each at 1 mol/L but for water, which is pure. The form of [OH][Ga]([OH])(<-[OH2])[O][Ga](<-[OH2])([F])[F] that is used has OH(Ga) and OH(Ga)(Ga) in place of the named form's O(Ga)(Ga) and OH₂(Ga), since none was found that is clearly lower by ωB97M-V. Against eight measured equilibria, ωB97M-V's net reactions are 28 kJ/mol (109%) too favourable for the four in which HF replaces a borate's OH, and 6 (47%) off on average for the rest.", "smiles": "O + [OH][Ga]([OH])(<-[OH2])[O][Ga](<-[OH2])([F])[F] >> [OH][Ga](<-[OH2])([F])[F] + [OH][Ga]([OH])([OH])<-[OH2]", "free_energy_at_25_C_kJ_per_mol": {"ωB97M-V": 35.7, "PBE0-D3(BJ)": 41.1, "r²SCAN-D4": 40.5, "LC-ωPBE-D3(BJ)": 39.4, "CCSD(T)": 32.5, "ωB97M-V in C-PCM": 43.4}, "energy_without_thermal_terms_by_ωB97M-V_kJ_per_mol": 61.7}, "starts_in_the_search": 11414, "series": ["MF₂(H₂O)–OM(OH)₂(H₂O), in which what changes is the element M", "GaF₂(H₂O)–OGa(OH)₂(H₂O) with each etchant"], "structures_ang": {"the separate cluster": ["O -1.536 -0.077 2.347", "Ga -1.036 0.659 0.760", "O -2.052 2.015 0.098", "O 0.822 1.184 0.981", "O -0.720 -0.676 -0.586", "Ga 0.886 -1.374 -1.318", "O 2.174 -0.448 -0.379", "F 0.896 -1.105 -3.102", "F 0.901 -3.151 -1.006", "H -2.483 0.042 2.518", "H -1.787 2.253 -0.804", "H 1.123 1.250 1.904", "H 1.484 0.568 0.464", "H 2.864 -0.064 -0.943", "H -1.536 -1.076 -0.933"], "the reactants' complex": ["O 0.048 0.945 -1.917", "Ga -0.971 1.733 -0.591", "O -1.189 3.528 -0.436", "O -2.769 1.072 -0.840", "O -0.271 0.839 0.908", "Ga 0.563 -0.937 1.211", "O 1.459 -2.811 1.401", "F -1.072 -1.853 1.421", "F 0.806 -0.568 3.016", "O 0.521 -1.353 -0.781", "O -3.101 -1.331 -0.143", "O 2.675 1.210 -1.305", "O 2.434 -0.257 0.836", "H -0.285 1.062 -2.820", "H -0.341 3.998 -0.414", "H -3.479 1.611 -0.452", "H -2.928 0.079 -0.563", "H 1.122 -3.338 2.145", "H 2.425 -2.781 1.511", "H 1.741 1.221 -1.634", "H -0.158 -2.013 -0.997", "H 0.335 -0.550 -1.362", "H -2.333 -1.569 0.441", "H -3.055 -1.935 -0.901", "H -0.412 1.295 1.753", "H 2.892 2.135 -1.112", "H 2.796 0.223 1.599", "H 2.550 0.345 0.027"], "saddle 1": ["O -2.511 1.906 2.251", "Ga -1.321 1.235 1.052", "O 0.290 2.162 1.022", "O -2.099 1.376 -0.756", "O -0.871 -0.540 0.877", "Ga 1.028 -0.653 -1.457", "O 1.520 1.248 -1.059", "F 2.218 -0.815 -2.824", "F -0.582 -0.090 -2.202", "O 0.321 -2.511 -1.602", "O -1.897 -2.656 -0.314", "O 2.022 -1.129 0.154", "O 2.164 0.528 2.090", "H -3.330 1.388 2.276", "H 0.231 3.118 1.176", "H -2.221 2.273 -1.110", "H -1.551 0.855 -1.417", "H 1.389 1.835 -1.821", "H 1.055 1.690 -0.268", "H 2.103 -0.448 0.927", "H -1.667 -1.821 0.184", "H 0.916 -3.222 -1.312", "H -2.663 -2.435 -0.866", "H -0.580 -2.655 -1.136", "H -0.306 -0.855 1.597", "H 1.776 -1.981 0.551", "H 1.532 1.244 1.826", "H 3.033 0.953 2.159"], "the products' complex": ["O -2.065 0.924 4.098", "Ga -1.053 0.412 2.670", "O 0.378 1.443 2.120", "O -2.178 0.486 1.055", "O -0.537 -1.362 2.687", "Ga 0.799 -0.964 -1.036", "O 0.325 -2.778 -1.948", "F 2.569 -1.340 -1.436", "F -1.070 -0.802 -0.801", "O 1.194 0.825 -0.247", "O 0.550 -0.079 -2.882", "O 0.972 -1.918 0.706", "O 0.240 2.505 -2.198", "H -2.154 1.888 4.149", "H 1.083 1.512 2.782", "H -2.428 1.375 0.750", "H -1.756 0.002 0.271", "H -0.484 -2.768 -2.486", "H 1.029 -3.117 -2.526", "H 1.877 -1.929 1.055", "H 0.398 0.901 -2.820", "H 0.884 1.573 -0.810", "H 1.327 -0.199 -3.453", "H 0.895 1.030 0.705", "H -1.262 -1.987 2.839", "H 0.343 -1.707 1.491", "H 0.781 3.204 -2.599", "H -0.657 2.872 -2.135"]}, "run_times": ["search by a learned potential (OrbMol-v2) plus a model of solvation (28 atoms): 797 s on 32 vCPUs (AMD EPYC).", "convergence of saddles, with the descents to their ends, by B3LYP-D4 in C-PCM water, in PySCF (28 atoms): 798 s on 16 vCPUs (AMD EPYC).", "relaxation of the lowest candidates by B3LYP-D4 in C-PCM water, in PySCF, 4 runs (28 atoms): 115 to 558 s each on 16 vCPUs (AMD EPYC, Intel Xeon).", "search by a learned potential (OrbMol-v2) plus a model of solvation, 7 runs (13 to 28 atoms): 48 to 1,022 s each on 16 vCPUs (AMD EPYC, Intel Xeon).", "vibrations by B3LYP-D4 in C-PCM water, in PySCF, 4 runs (28 atoms): 744 to 1,023 s each on 32 vCPUs (AMD EPYC, Intel Xeon).", "def2-TZVPD single points in PySCF, in four functionals in SMD water, and in ωB97M-V also in C-PCM and a vacuum, 5 runs (28 atoms): 826 to 1,026 s each on 8 vCPUs (AMD EPYC, Intel Xeon).", "relaxation of the lowest candidates by B3LYP-D4 in C-PCM water, in PySCF, 2 runs (15 atoms): 242 to 435 s each on 8 vCPUs (AMD EPYC).", "vibrations by B3LYP-D4 in C-PCM water, in PySCF, 2 runs (15 atoms): 246 to 331 s each on 16 vCPUs (AMD EPYC).", "def2-TZVPD single points in PySCF, in four functionals in SMD water, and in ωB97M-V also in C-PCM and a vacuum, 6 runs (3 to 15 atoms): 18 to 413 s each on 4 vCPUs (AMD EPYC).", "relaxation of the lowest candidates by B3LYP-D4 in C-PCM water, in PySCF, 5 runs (3 to 13 atoms): 17 to 134 s each on 4 vCPUs (AMD EPYC).", "vibrations by B3LYP-D4 in C-PCM water, in PySCF, 4 runs (3 to 13 atoms): 7 to 166 s each on 4 vCPUs (AMD EPYC, Intel Xeon).", "search by a learned potential (OrbMol-v2) plus a model of solvation, 3 runs (3 to 10 atoms): 10 to 220 s each on 4 vCPUs (AMD EPYC)."]}